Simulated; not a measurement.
{"formula": "CoP2", "space_group": "Pnnm", "property": "orbital make-up of the electronic states", "method": {"name": "r²SCAN, with Löwdin's projections of the states", "program": "our DFT code", "known_error": "In our tests on 61 crystals, our DFT code and VASP agreed within 0.05 eV on a centre and 1 point on a share nine times in ten, but another choice of orbitals often changes a share by 10 to 60% of itself, and typically moves a centre by 0.1 eV, or by 0.3 for an early metal's d and 0.7 for a metal's p."}, "notes": ["Our DFT code projects the states on free atoms' orbitals, made orthogonal by Löwdin's method, and our own script averages over energy, so counts and shares are approximate.", "A shell's centre is the mean energy of the middle 80% of its filled states, over all its element's atoms, and its marks are the means around their 10% and 90% points. Its count includes its share of the bonds, so a formally empty shell has one too.", "Energies are from the Fermi level, and states are counted down to −12 eV, or −17 for P 3p. A shell may have gaps between its marks, so its centre is a mean and needn't be a level. Weight in a distant band can pull a mark far out, and the centre too.", "Densities of states are of both spins, and are converged to about 5%, except beside narrow peaks and in dips. Those at the Fermi level are averaged over about 0.1 eV, so beside a steep edge they take in its tail.", "The rest of the states lies in shells that aren't named, such as most elements' outer s, or in no orbital, as between the atoms. Most metals' empty p shells aren't projected on, so their neighbours' counts and shares take in part of that weight.", "The remaining notes are on the crystal's structure and ground state.", "A measured crystal that otherwise matches it is reported with a distortion to a lower symmetry, which the calculated one lacks.", "r²SCAN puts the magnetic metals Cr, Fe and Co too low in energy beside many of their compounds, so one that has been made can seem unstable, most of all where that element is among its competing phases."], "values": {"filled_shells": {"Co 3d": {"electrons_per_atom": 7.9, "centre_eV": -2.46, "lower_mark_eV": -4.8, "upper_mark_eV": -1.0}, "P 3p": {"electrons_per_atom": 3.4, "centre_eV": -4.34, "lower_mark_eV": -9.1, "upper_mark_eV": -1.5}}, "states_at_the_fermi_level_per_eV_per_atom": 0.28, "mean_states_per_eV_per_atom_in_ranges_from_the_fermi_level": {"−1.5 to 0 eV": 0.49, "−0.3 to 0 eV": 0.34, "0 to 0.3 eV": 0.24, "0 to 1.5 eV": 0.21}, "shares_at_the_fermi_level_percent": {"Co 3d": 53, "P 3p": 40, "the rest": 7}, "states_at_the_fermi_level_per_eV_per_atom_of_its_element": {"Co 3d": 0.45, "P 3p": 0.17}}, "structure": {"cell": {"a": 4.755, "b": 5.536, "c": 2.955}, "sites": [["Co", "2a", 0, 0, 0], ["P", "4g", 0.1791, 0.3715, 0]], "relaxed_in": "r²SCAN", "starting_structure": "a calculated one from the Alexandria database"}, "ground_state": {"method": "r²SCAN", "program": "our DFT code", "energy_above_hull_meV_per_atom": 36, "magnetic_order": "none"}, "notes_on_the_results": {"notes": ["Within 1.5 eV of the Fermi level the density of states, per eV and atom and averaged over about 0.1 eV, is highest (1.36) at −1.40 eV. Within 1.5 eV of the Fermi level it is lowest (0.024) at −0.85 eV.", "The remaining notes are on the crystal's structure and ground state.", "The crystal lies 36 meV per atom above another structure of this formula, a measured one (COD 1536136) in space group P2_1/c."]}, "run_times": {"this_property": ["Our DFT code, r²SCAN single point with density of states (6 atoms, 672 k-points, 3,696-point k-mesh for the density of states): 16 s on 16 vCPUs (Intel Xeon)."]}}